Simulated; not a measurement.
{"formula": "Rb3Sr(PO4)2", "space_group": "C2/m", "property": "magnetic ground state among collinear orders", "method": {"name": "r²SCAN", "program": "dft", "known_error": "On insulators without a U in our tests, it told rightly whether a magnet has a net moment or is an antiferromagnet in 124 of 135, missed measured ordered moments by 0.4 μB on average, and gave an order to 9 of 22 that really have none. Its competing phases and elements may have used any of our builds. Put on one zero, their energies agreed within 0.13 meV per atom in nine of ten, but about one magnetic run in fifty ended in another state."}, "notes": ["The moments are spins alone, and a site's is that within a sphere whose radius is about 0.4 of its atom's shortest bond.", "A label such as O2 counts that element's sites, in the structure's order."], "caution": "Some of these results are doubtful; see the notes after them.", "structure": {"cell": {"a": 10.368, "b": 5.932, "c": 7.745, "beta": 96.09}, "sites": [["Rb", "2a", 0, 0, 0], ["Rb", "4i", 0.3273, 0, 0.2993], ["Sr", "2c", 0, 0, 0.5], ["P", "4i", 0.3485, 0, 0.7537], ["O", "4i", 0.1996, 0, 0.7127], ["O", "4i", 0.3743, 0, 0.9553], ["O", "8j", 0.093, 0.2875, 0.3212]], "relaxed_in": "r²SCAN", "starting_structure": "a calculated one from the Alexandria database"}, "values": {"magnetic_order": "ferromagnetic", "kind_of_order_is_decided_in_this_method": false, "net_moment_μB_per_formula_unit": 1.0, "magnetisation_T": 0.049, "site_moments_μB": {"O2": 0.29, "O1": 0.09}, "list_of_orders_from_another_structure_or_filling": [{"order": "parallel spins", "energy_meV_per_magnetic_atom": 0}, {"order": "spins opposed in 1/3 of the O–O pairs at 3.54 Å and 2/3 at 7.81 Å", "energy_meV_per_magnetic_atom": 4.5}, {"order": "spins opposed in 1/3 of the O–O pairs at 3.54 Å and 1/3 at 7.81 Å", "energy_meV_per_magnetic_atom": 6.1}, {"order": "spins opposed in none of the O–O pairs at 3.54 Å and all at 7.81 Å", "energy_meV_per_magnetic_atom": 6.1}, {"order": "spins opposed in all of the O–O pairs at 3.54 Å and none at 7.81 Å (0.2 μB on O)", "energy_meV_per_magnetic_atom": 29}]}, "ground_state": {"method": "r²SCAN", "program": "dft", "energy_above_hull_meV_per_atom": 44}, "notes_on_the_results": {"notes": ["By their coarse meshes of k-points, the list's energies can be several meV off.", "The runs in the list of orders had another structure, spin state or filling of the orbitals than the ground state, so their energies don't measure the coupling of its spins.", "The crystal's relaxation began in space group P-3m1 with 14 atoms in the primitive cell, and didn't keep that symmetry.", "The magnetic order is undecided, since the lowest states are too close to rank with confidence. One of them has opposed spins and no net moment, and the values are for another.", "This is the lowest state found from ten collinear starts. The list's distances and energies, per magnetic atom, are from rougher runs with fewer k-points, on the structure to which parallel spins first relaxed. With the two compared states relaxed and with the full k-points, the best other state (spins opposed in 2/3 of the pairs at 3.54 Å and 1/3 at 7.81 Å) lies within 0.1 meV per magnetic atom of it. The gap depends on the order: in r²SCAN and on the same k-points, another state, with opposed spins and no net moment, has a gap that is 0.12 eV wider. The list leaves out further states, from +6.6 up. The atoms that count as magnetic here are 1/4 of the O.", "Parallel spins gain 56 meV per magnetic atom by a distortion that changes the crystal's symmetry, to which an opposed order led, and the comparison allows for that.", "Where a spin is spread over several atoms, as here, the gap in r²SCAN was typically about half of HSE06's in our tests."]}}